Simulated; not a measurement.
{"material": "amorphous SiO₂/largely crystalline HfO₂ with an oxide layer of 50% Pa and 50% Ta, at 3.6×10¹⁴ cations/cm²", "family": "thinner and thicker dipole layers between amorphous silica and largely crystalline hafnia", "design": {"dopant": "Ta", "codopant": "Pa", "share": 50, "cations": 4}, "added_cations_1e14_per_cm2": {"Pa": 1.81, "Ta": 1.81}, "method": "Learned potentials made this structure. NEP89 quenched the two films, and PET-MAD relaxed them, and then, with every mass set to 25 u, melted the middle of the stack at 5000 K, held it at 3200 K for 4.5 ps, cooled it to 1400 K in 9 ps and then to 100 K, and relaxed it. r²SCAN at 500 eV (PAW, Γ point, dipole correction) then relaxed it for up to 12 steps, towards 0.12 eV/Å. Atoms tagged 0 stayed where the potentials put them, and those tagged 2 moved as one body. The undoped stacks' and crystalline oxides' values were calculated beforehand in the DFT code, with the same PAW files. A threshold shift is the vacuum step of a blank, which is the same stack with a layer of HfO₂, less this stack's. The blank's layer has as many cations as this one. What HSE06 adds to the blank is taken from a blank with eight. No cell was tested for whether bonds still join the silica to the hafnia.", "check_against_measurements": "At this dose the method failed its check. With La, Al and Y, mean shifts from the blank were 0.165 V off, where predicting no shift gives 0.166, though the three came out in the measured order. From the stack with no layer, which wasn't the check's zero, they were 0.05 V off. The measured values were interpolated or scaled from other doses, and the other elements and quantities are unchecked at this one. No measured shift was compared for Pa. Measured with Ta alone, in other stacks: about +0.1 V from a cap of unknown dose (Sato et al., VLSI Symposium 2008).", "limits": "There is no silicon channel, gate metal or fixed charge, and the layer was put at the interface by hand. The potentials have no explicit long-range electrostatics. PET-MAD's energies favour large dipoles more than r²SCAN's do, so it probably exaggerates differences between layers. The slab's free faces can set its gap. The melt's height is fixed by an assumed volume for each oxide, which the added thickness mostly repeats.", "note": "This is one small glass. Its step scatters from glass to glass by 0.6 to 1.2 V, depending on the layer, so only the mean of many is a prediction. A state's shares are as the DFT code divides it among the atoms, and another division would give other shares.", "zero_of_the_shifts": "The blank only adds HfO₂ to HfO₂, which should shift nothing, yet its vacuum step lies 0.21 ± 0.05 V from that of the stack with no layer, for an unknown cause. So the zero of these shifts is unsure by about that much, and those from the blank were mostly more negative than the measured ones.", "threshold_shift_of_all_cells_V": {"mean": -0.216, "standard_error": 0.064, "cells": 125, "mean_from_the_stack_with_no_layer": -0.003}, "r2SCAN": {"vacuum_step_hafnia_less_silica_eV": -2.15, "slab_gap_eV": 3.244, "highest_filled_state_shares": {"O": 0.94, "Si": 0.02, "Hf": 0.0, "Pa": 0.01, "Ta": 0.03}, "lowest_empty_state_shares": {"O": 0.11, "Si": 0.0, "Hf": 0.01, "Pa": 0.87, "Ta": 0.0}, "threshold_shift_V": 0.332, "largest_force_left_eV_per_angstrom": 0.089, "dopants": {"Pa": {"effective_coordination_number": 3.88, "oxygen_bond_angstrom": 2.065, "share_of_its_oxygens_on_Si": 0.33, "share_of_its_oxygens_on_Hf": 0.56}, "Ta": {"effective_coordination_number": 4.04, "oxygen_bond_angstrom": 1.866, "share_of_its_oxygens_on_Si": 0.56, "share_of_its_oxygens_on_Hf": 0.22}}, "Si_O_Si_bridges": 42, "oxygens_on_one_Si": 12, "O_O_bonds": 0}, "structure_from_the_learned_potentials": {"cell_angstrom": [10.5, 10.5, 28.0], "elements": "O O O Si O O Si Si O O O O O O Si O O Si Si O O O Si O O Si Si Si Si O O O Si Si O O O O O O O O O Si O Si O O O O O O Si Si Si O Si O Si O Si O O Si O Si Si O O O O O O O Hf Hf O O O Hf O O O Hf O Hf Hf O O O O Hf O Hf O O Hf O Hf O Hf O O Hf O Hf O O O O O O Hf O O O O Hf Hf Hf O O O O O Hf O Hf O O O Hf Hf Hf O O Hf O Hf O O O O O Pa O Ta O O O O Ta O O O O Pa O", "tags": "01010100010011000111100111110000001010000111001100110011100000001111001121211112211112222111111121111222212212222111221122211112121121122122112111111111111111", "positions_angstrom": [[1.491, 1.993, 8.688], [1.927, 4.253, 10.123], [9.067, 2.102, 5.182], [6.316, 8.827, 13.845], [9.126, 8.83, 7.34], [0.132, 6.058, 11.516], [10.117, 4.784, 8.064], [3.852, 3.66, 6.351], [1.049, 8.034, 7.407], [5.851, 8.282, 9.714], [8.272, 7.332, 5.34], [5.706, 0.946, 7.909], [6.574, 1.873, 9.871], [0.266, 10.216, 8.497], [5.2, 6.271, 6.966], [8.322, 10.027, 5.145], [3.523, 3.583, 7.912], [0.912, 0.748, 9.488], [0.486, 4.613, 10.844], [0.168, 3.44, 11.902], [8.286, 7.684, 10.835], [2.605, 4.09, 5.439], [10.39, 8.672, 8.343], [2.159, 0.136, 10.247], [2.605, 9.775, 12.573], [9.983, 1.969, 11.853], [7.095, 8.806, 10.642], [9.562, 2.386, 15.707], [1.323, 4.971, 5.814], [8.034, 4.657, 5.536], [4.728, 7.453, 5.96], [4.507, 6.543, 8.413], [7.152, 0.854, 8.66], [3.943, 8.838, 6.256], [3.452, 8.403, 10.391], [4.949, 4.838, 6.262], [9.923, 4.605, 9.617], [9.481, 3.463, 7.36], [6.614, 1.457, 5.464], [8.233, 0.871, 7.442], [0.058, 4.29, 5.074], [7.572, 10.072, 9.67], [5.622, 2.543, 12.204], [4.351, 8.041, 9.082], [1.112, 4.947, 7.442], [1.286, 8.006, 5.794], [10.245, 1.24, 10.449], [3.866, 2.495, 10.155], [4.82, 10.1, 5.829], [6.773, 6.34, 7.227], [8.397, 2.007, 11.925], [10.492, 7.851, 9.686], [9.26, 3.594, 5.743], [5.319, 1.043, 6.319], [2.676, 3.087, 9.208], [6.368, 10.306, 14.664], [5.204, 1.823, 10.794], [9.29, 6.03, 7.425], [9.034, 8.709, 5.716], [0.013, 8.662, 5.066], [8.076, 6.075, 6.343], [2.578, 8.879, 5.406], [1.52, 6.485, 5.317], [8.101, 0.973, 5.819], [6.734, 9.049, 12.26], [3.252, 9.864, 11.093], [9.886, 7.467, 11.133], [6.233, 3.465, 14.87], [3.565, 8.89, 7.835], [4.25, 2.17, 5.923], [4.644, 0.271, 11.162], [9.318, 9.669, 14.607], [6.847, 5.421, 22.228], [2.392, 3.908, 18.974], [4.134, 5.658, 22.327], [4.553, 8.91, 18.65], [10.205, 3.541, 18.302], [3.07, 3.13, 16.556], [2.888, 4.976, 13.98], [4.251, 1.755, 22.367], [8.158, 0.306, 22.369], [2.582, 6.678, 19.388], [5.09, 3.551, 18.69], [9.354, 8.843, 18.536], [3.495, 1.954, 13.992], [6.916, 7.348, 21.541], [1.352, 3.614, 20.758], [5.213, 7.371, 22.76], [10.432, 3.538, 22.347], [6.881, 7.616, 14.775], [1.645, 9.858, 15.018], [1.251, 4.114, 17.061], [0.135, 3.557, 15.521], [6.638, 0.172, 16.698], [8.209, 1.402, 19.992], [2.645, 5.726, 16.944], [9.509, 9.129, 22.162], [0.021, 7.295, 19.227], [3.98, 5.343, 18.484], [0.114, 5.796, 17.18], [9.557, 1.598, 18.484], [7.975, 8.107, 22.934], [8.262, 6.231, 20.396], [9.125, 5.158, 21.921], [5.642, 2.005, 20.934], [3.952, 1.922, 17.952], [2.665, 2.165, 21.285], [4.845, 5.445, 20.512], [8.302, 10.413, 17.741], [2.28, 5.071, 21.764], [2.929, 0.047, 22.526], [8.434, 9.062, 20.452], [6.336, 3.927, 20.779], [0.029, 1.265, 16.557], [3.287, 9.457, 20.227], [4.674, 8.638, 13.887], [10.208, 6.818, 22.407], [4.124, 8.985, 21.997], [1.478, 7.203, 17.731], [6.577, 6.926, 16.646], [4.582, 3.706, 22.842], [5.442, 0.066, 22.487], [7.97, 3.345, 21.826], [7.521, 4.096, 19.102], [2.835, 8.755, 17.577], [9.092, 5.53, 18.564], [5.674, 1.914, 16.747], [9.336, 1.85, 21.704], [7.874, 5.267, 16.824], [0.157, 0.4, 22.314], [8.089, 7.422, 17.925], [6.68, 3.696, 17.206], [6.778, 0.165, 20.861], [1.556, 10.348, 17.094], [2.415, 0.941, 18.749], [2.828, 7.398, 22.223], [1.638, 0.269, 20.794], [8.341, 2.412, 16.894], [1.244, 6.876, 21.015], [5.749, 8.819, 20.594], [0.258, 1.925, 20.253], [10.464, 5.106, 20.344], [0.786, 8.845, 21.13], [5.486, 0.265, 18.707], [4.198, 3.944, 14.709], [3.508, 0.487, 16.459], [0.257, 9.781, 13.64], [5.796, 8.906, 16.928], [8.648, 2.176, 14.438], [5.277, 5.189, 16.627], [0.282, 8.708, 17.03], [7.318, 2.988, 13.172], [10.396, 8.503, 12.269], [7.684, 4.626, 12.779], [0.217, 1.039, 12.976], [0.203, 10.398, 18.918], [3.787, 0.003, 14.28], [5.213, 7.003, 18.379]]}, "structure_after_r2SCAN": {"cell_angstrom": [10.5, 10.5, 28.0], "elements": "O O O Si O O Si Si O O O O O O Si O O Si Si O O O Si O O Si Si Si Si O O O Si Si O O O O O O O O O Si O Si O O O O O O Si Si Si O Si O Si O Si O O Si O Si Si O O O O O O O Hf Hf O O O Hf O O O Hf O Hf Hf O O O O Hf O Hf O O Hf O Hf O Hf O O Hf O Hf O O O O O O Hf O O O O Hf Hf Hf O O O O O Hf O Hf O O O Hf Hf Hf O O Hf O Hf O O O O O Pa O Ta O O O O Ta O O O O Pa O", "tags": "01010100010011000111100111110000001010000111001100110011100000001111001121211112211112222111111121111222212212222111221122211112121121122122112111111111111111", "positions_angstrom": [[1.491, 1.993, 8.688], [1.933, 4.266, 10.107], [9.067, 2.102, 5.182], [6.291, 8.901, 13.691], [9.126, 8.83, 7.34], [0.139, 6.06, 11.506], [10.117, 4.784, 8.064], [3.852, 3.66, 6.351], [1.049, 8.034, 7.407], [5.878, 8.319, 9.618], [8.272, 7.332, 5.34], [5.706, 0.946, 7.909], [6.554, 1.856, 9.873], [0.257, 10.223, 8.451], [5.2, 6.271, 6.966], [8.322, 10.027, 5.145], [3.523, 3.583, 7.912], [0.929, 0.725, 9.45], [0.496, 4.617, 10.834], [0.195, 3.427, 11.876], [8.272, 7.637, 10.748], [2.605, 4.09, 5.439], [10.39, 8.672, 8.343], [2.216, 0.086, 10.119], [2.538, 9.801, 12.497], [9.965, 1.985, 11.795], [7.126, 8.801, 10.549], [9.493, 2.472, 15.539], [1.323, 4.971, 5.814], [8.034, 4.657, 5.536], [4.728, 7.453, 5.96], [4.507, 6.543, 8.413], [7.152, 0.854, 8.66], [3.943, 8.838, 6.256], [3.513, 8.386, 10.406], [4.949, 4.838, 6.262], [9.923, 4.602, 9.618], [9.481, 3.463, 7.36], [6.614, 1.457, 5.464], [8.233, 0.871, 7.442], [0.058, 4.29, 5.074], [7.623, 10.083, 9.635], [5.595, 2.681, 12.124], [4.362, 8.045, 9.058], [1.112, 4.947, 7.442], [1.286, 8.006, 5.794], [10.282, 1.187, 10.447], [3.837, 2.488, 10.147], [4.82, 10.1, 5.829], [6.773, 6.34, 7.227], [8.377, 2.086, 11.786], [10.516, 7.878, 9.701], [9.26, 3.594, 5.743], [5.319, 1.043, 6.319], [2.662, 3.091, 9.192], [6.24, 10.394, 14.479], [5.18, 1.84, 10.776], [9.29, 6.03, 7.425], [9.034, 8.709, 5.716], [0.013, 8.662, 5.066], [8.076, 6.075, 6.343], [2.578, 8.879, 5.406], [1.52, 6.485, 5.317], [8.101, 0.973, 5.819], [6.775, 9.095, 12.142], [3.262, 9.861, 11.049], [9.862, 7.447, 11.11], [6.195, 3.616, 14.668], [3.565, 8.89, 7.835], [4.25, 2.17, 5.923], [4.63, 0.3, 11.205], [9.152, 9.742, 14.551], [6.74, 5.516, 22.018], [2.31, 3.996, 18.76], [4.028, 5.754, 22.118], [4.458, 9.007, 18.448], [10.139, 3.62, 18.101], [3.007, 3.226, 16.345], [2.768, 4.94, 13.736], [4.144, 1.851, 22.158], [8.052, 0.402, 22.16], [2.468, 6.749, 19.186], [5.006, 3.642, 18.495], [9.242, 8.926, 18.324], [3.532, 1.89, 13.83], [6.809, 7.444, 21.332], [1.245, 3.71, 20.549], [5.106, 7.466, 22.551], [10.325, 3.634, 22.137], [6.874, 7.717, 14.635], [1.565, 9.885, 14.907], [1.172, 4.208, 16.856], [0.064, 3.634, 15.318], [6.537, 0.272, 16.518], [8.104, 1.495, 19.789], [2.545, 5.83, 16.734], [9.402, 9.224, 21.953], [-0.093, 7.393, 19.031], [3.889, 5.428, 18.256], [0.014, 5.873, 17.0], [9.461, 1.692, 18.299], [7.868, 8.202, 22.725], [8.155, 6.326, 20.187], [9.018, 5.253, 21.712], [5.535, 2.1, 20.725], [3.857, 2.027, 17.76], [2.558, 2.26, 21.076], [4.738, 5.541, 20.303], [8.202, 10.514, 17.537], [2.173, 5.166, 21.555], [2.822, 0.143, 22.317], [8.327, 9.157, 20.243], [6.23, 4.022, 20.57], [-0.053, 1.346, 16.376], [3.182, 9.558, 20.021], [4.66, 8.643, 13.675], [10.101, 6.913, 22.198], [4.017, 9.08, 21.787], [1.369, 7.283, 17.541], [6.472, 7.006, 16.464], [4.475, 3.801, 22.632], [5.336, 0.161, 22.278], [7.863, 3.441, 21.616], [7.434, 4.184, 18.897], [2.724, 8.834, 17.412], [8.99, 5.616, 18.365], [5.581, 2.019, 16.528], [9.229, 1.945, 21.495], [7.777, 5.367, 16.622], [0.05, 0.496, 22.105], [7.977, 7.514, 17.732], [6.584, 3.796, 16.987], [6.672, 0.261, 20.652], [1.452, 10.428, 16.963], [2.31, 1.062, 18.57], [2.721, 7.494, 22.013], [1.531, 0.364, 20.584], [8.269, 2.529, 16.717], [1.137, 6.971, 20.806], [5.642, 8.915, 20.384], [0.149, 2.023, 20.05], [10.352, 5.195, 20.132], [0.679, 8.94, 20.921], [5.402, 0.364, 18.504], [4.113, 3.927, 14.43], [3.416, 0.549, 16.322], [0.11, 9.797, 13.61], [5.671, 9.006, 16.719], [8.56, 2.243, 14.288], [5.176, 5.277, 16.429], [0.171, 8.793, 16.844], [7.326, 3.124, 13.015], [10.299, 8.493, 12.267], [7.791, 4.732, 12.6], [0.117, 1.054, 12.966], [0.105, 10.483, 18.73], [3.694, -0.067, 14.21], [5.107, 7.103, 18.184]]}, "run_times": ["melt and quench of 2 cells with the learned potential PET-MAD, 64 runs (158 atoms): 1,996 to 6,061 s each on 4 vCPUs (AMD EPYC, Intel Xeon).", "r²SCAN relaxation, 128 runs (158 atoms): 222 to 3,724 s each on 16 vCPUs (AMD EPYC, Intel Xeon).", "HSE06 single point, 4 runs (158 atoms): 370 to 707 s each on 16 vCPUs (AMD EPYC, Intel Xeon)."]}